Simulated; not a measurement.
{"series": "the dangling bond left at site 111 in a stack of SiO₂ on Si(001) (model 3), and in stacks of the same bonding, by the stack's biaxial strain", "what_changes": "the stack's biaxial strain", "about": "These values are gathered from the members' own records, and the series may have further members that aren't given here. A pair of members is compared in the methods that have both. The methods disagree on it if two put it in opposite orders, each by more than any stated margin, and it's otherwise too close to tell if one is within that margin. Signs are counted likewise. A percentage is null where the mean size is within the margin. Agreement between methods doesn't show that they're right.", "quantities": [{"quantity": "the level +1/0, in eV over the valence edge that each member names", "methods_and_checks": [{"for": ["-1.5%: a dangling bond on Si, backed by two Si and one O, 0.8 Å into the Si from interface 2, squeezed Si(001) under SiO₂ (at H111), from the valence edge of Si"], "about": "Plane-wave PAW DFT, with waves that fade out about a cutoff of 510 eV and end at 561, the one k-point (¼, ¼, ¼) and 0.01 eV of Gaussian smearing. The meta-GGA r²SCAN and the screened hybrid HSE06 each relaxed all the atoms, at a fixed lattice. Each cell is a periodic stack of 200 to 350 atoms or so, and a charge's images are corrected for in a model of layered dielectrics. Each charge has the lowest form that a search found near that site with the charge kept at the defect. Where a level lies outside the stack's gap, one of its charges is only metastable, and may lie several eV over a form that gives its carrier to the bands. A layer's band edges are calculated apart, in the same functional on a k-mesh, and lined up by the potential at its inner atoms. They are the bulk material's, and lack a thin layer's confinement, though a monolayer's are those of the lone sheet. A crystal's have r²SCAN's shift from spin–orbit coupling, which nothing else has, and a glass's lie in the tails of its bands. Against 10 measured levels of dangling bonds at Si and SiC under SiO₂, HSE06 was 0.58 eV off on average (28% of the gap). That failed our check, as it did no better between like cases than predicting no change. On Si its +1/0 levels were on average 0.31 eV too low (28%), and its 0/−1 levels 0.13 eV too high (12%). On SiC those of a C adatom over a second-layer C, which may not be the measured centre, were 2.01 eV too high (62%). Against 46 measured levels of main-group defects in bulk crystals, placed in the middle of such stacks' channels, HSE06 gave a value for 43, and was 0.13 eV off on average (7% of the gap). That missed our marks, but beat predicting no change between like cases. Against 24 measured levels of transition metals placed likewise, HSE06 was 0.18 eV off on average (13% of the gap). That passed our check. Against 9 measured levels in insulators, which are less surely assigned, HSE06 gave a value for 7, and was 0.54 eV off on average (8% of the insulator's calculated gap), mostly too low. That missed our marks, but beat predicting no change between like cases. Against 36 measured valence offsets at insulators, HSE06 was 0.73 eV off on average (36% of their size), mostly too low. That missed our marks, but beat predicting no change between like cases. HSE06's isotropic hyperfine couplings were a median of 22% from 9 measured ones. That missed our marks, but beat predicting no change between like cases. On SiO₂ on squeezed Si(001): The disorder of so small a cell leaves a built-in field of about 0.5 V/nm in the film, in HSE06, which shifts its levels with depth."}, {"for": ["0%: a dangling bond on Si, backed by two Si and one O, 0.8 Å into the Si from interface 2, Si(001) under SiO₂ (at H111), from the valence edge of Si"], "about": "Plane-wave PAW DFT, with waves that fade out about a cutoff of 510 eV and end at 561, the one k-point (¼, ¼, ¼) and 0.01 eV of Gaussian smearing. The meta-GGA r²SCAN and the screened hybrid HSE06 each relaxed all the atoms, at a fixed lattice. Each cell is a periodic stack of 200 to 350 atoms or so, and a charge's images are corrected for in a model of layered dielectrics. Each charge has the lowest form that a search found near that site with the charge kept at the defect. Where a level lies outside the stack's gap, one of its charges is only metastable, and may lie several eV over a form that gives its carrier to the bands. A layer's band edges are calculated apart, in the same functional on a k-mesh, and lined up by the potential at its inner atoms. They are the bulk material's, and lack a thin layer's confinement, though a monolayer's are those of the lone sheet. A crystal's have r²SCAN's shift from spin–orbit coupling, which nothing else has, and a glass's lie in the tails of its bands. Against 10 measured levels of dangling bonds at Si and SiC under SiO₂, HSE06 was 0.58 eV off on average (28% of the gap). That failed our check, as it did no better between like cases than predicting no change. On Si its +1/0 levels were on average 0.31 eV too low (28%), and its 0/−1 levels 0.13 eV too high (12%). On SiC those of a C adatom over a second-layer C, which may not be the measured centre, were 2.01 eV too high (62%). Against 46 measured levels of main-group defects in bulk crystals, placed in the middle of such stacks' channels, HSE06 gave a value for 43, and was 0.13 eV off on average (7% of the gap). That missed our marks, but beat predicting no change between like cases. Against 24 measured levels of transition metals placed likewise, HSE06 was 0.18 eV off on average (13% of the gap). That passed our check. Against 9 measured levels in insulators, which are less surely assigned, HSE06 gave a value for 7, and was 0.54 eV off on average (8% of the insulator's calculated gap), mostly too low. That missed our marks, but beat predicting no change between like cases. Against 36 measured valence offsets at insulators, HSE06 was 0.73 eV off on average (36% of their size), mostly too low. That missed our marks, but beat predicting no change between like cases. HSE06's isotropic hyperfine couplings were a median of 22% from 9 measured ones. That missed our marks, but beat predicting no change between like cases. On SiO₂ on Si(001) (model 3): The disorder of so small a cell leaves a built-in field of about 0.5 V/nm in the film, in HSE06, which shifts its levels with depth."}, {"for": ["+1.5%: a dangling bond on Si, backed by two Si and one O, 0.8 Å into the Si from interface 2, stretched Si(001) under SiO₂ (at H111), from the valence edge of Si"], "about": "Plane-wave PAW DFT, with waves that fade out about a cutoff of 510 eV and end at 561, the one k-point (¼, ¼, ¼) and 0.01 eV of Gaussian smearing. The meta-GGA r²SCAN and the screened hybrid HSE06 each relaxed all the atoms, at a fixed lattice. Each cell is a periodic stack of 200 to 350 atoms or so, and a charge's images are corrected for in a model of layered dielectrics. Each charge has the lowest form that a search found near that site with the charge kept at the defect. Where a level lies outside the stack's gap, one of its charges is only metastable, and may lie several eV over a form that gives its carrier to the bands. A layer's band edges are calculated apart, in the same functional on a k-mesh, and lined up by the potential at its inner atoms. They are the bulk material's, and lack a thin layer's confinement, though a monolayer's are those of the lone sheet. A crystal's have r²SCAN's shift from spin–orbit coupling, which nothing else has, and a glass's lie in the tails of its bands. Against 10 measured levels of dangling bonds at Si and SiC under SiO₂, HSE06 was 0.58 eV off on average (28% of the gap). That failed our check, as it did no better between like cases than predicting no change. On Si its +1/0 levels were on average 0.31 eV too low (28%), and its 0/−1 levels 0.13 eV too high (12%). On SiC those of a C adatom over a second-layer C, which may not be the measured centre, were 2.01 eV too high (62%). Against 46 measured levels of main-group defects in bulk crystals, placed in the middle of such stacks' channels, HSE06 gave a value for 43, and was 0.13 eV off on average (7% of the gap). That missed our marks, but beat predicting no change between like cases. Against 24 measured levels of transition metals placed likewise, HSE06 was 0.18 eV off on average (13% of the gap). That passed our check. Against 9 measured levels in insulators, which are less surely assigned, HSE06 gave a value for 7, and was 0.54 eV off on average (8% of the insulator's calculated gap), mostly too low. That missed our marks, but beat predicting no change between like cases. Against 36 measured valence offsets at insulators, HSE06 was 0.73 eV off on average (36% of their size), mostly too low. That missed our marks, but beat predicting no change between like cases. HSE06's isotropic hyperfine couplings were a median of 22% from 9 measured ones. That missed our marks, but beat predicting no change between like cases. On SiO₂ on stretched Si(001): The disorder of so small a cell leaves a built-in field of about 0.5 V/nm in the film, in HSE06, which shifts its levels with depth."}], "members": [{"member": "-1.5%: a dangling bond on Si, backed by two Si and one O, 0.8 Å into the Si from interface 2, squeezed Si(001) under SiO₂ (at H111), from the valence edge of Si", "HSE06": 0.47, "HISS": 0.6, "TASK": 0.24, "r²SCAN": 0.2}, {"member": "0%: a dangling bond on Si, backed by two Si and one O, 0.8 Å into the Si from interface 2, Si(001) under SiO₂ (at H111), from the valence edge of Si", "HSE06": 0.55, "HISS": 0.68, "TASK": 0.33, "r²SCAN": 0.28}, {"member": "+1.5%: a dangling bond on Si, backed by two Si and one O, 0.8 Å into the Si from interface 2, stretched Si(001) under SiO₂ (at H111), from the valence edge of Si", "HSE06": 0.45, "HISS": 0.57, "TASK": 0.21, "r²SCAN": 0.17}], "agreement": {"margin": 0.05, "HISS against HSE06": {"on_each_member's_sign": {"agree": 3, "disagree": 0}, "on_each_pair's_order": {"agree": 2, "disagree": 0, "too_close_to_tell": 1}, "mean_difference": 0.127, "mean_absolute_difference_as_percent_of_the_mean_size": 25.9, "mean_absolute_difference_in_changes_between_members_as_percent_of_their_mean_size": 10.0}, "TASK against HSE06": {"on_each_member's_sign": {"agree": 3, "disagree": 0}, "on_each_pair's_order": {"agree": 2, "disagree": 0, "too_close_to_tell": 1}, "mean_difference": -0.23, "mean_absolute_difference_as_percent_of_the_mean_size": 46.9, "mean_absolute_difference_in_changes_between_members_as_percent_of_their_mean_size": 20.0}, "r²SCAN against HSE06": {"on_each_member's_sign": {"agree": 3, "disagree": 0}, "on_each_pair's_order": {"agree": 2, "disagree": 0, "too_close_to_tell": 1}, "mean_difference": -0.273, "mean_absolute_difference_as_percent_of_the_mean_size": 55.8, "mean_absolute_difference_in_changes_between_members_as_percent_of_their_mean_size": 10.0}}}, {"quantity": "the level 0/−1, in eV over the valence edge that each member names", "methods_and_checks": [{"for": ["-1.5%: a dangling bond on Si, backed by two Si and one O, 0.8 Å into the Si from interface 2, squeezed Si(001) under SiO₂ (at H111), from the valence edge of Si"], "about": "Plane-wave PAW DFT, with waves that fade out about a cutoff of 510 eV and end at 561, the one k-point (¼, ¼, ¼) and 0.01 eV of Gaussian smearing. The meta-GGA r²SCAN and the screened hybrid HSE06 each relaxed all the atoms, at a fixed lattice. Each cell is a periodic stack of 200 to 350 atoms or so, and a charge's images are corrected for in a model of layered dielectrics. Each charge has the lowest form that a search found near that site with the charge kept at the defect. Where a level lies outside the stack's gap, one of its charges is only metastable, and may lie several eV over a form that gives its carrier to the bands. A layer's band edges are calculated apart, in the same functional on a k-mesh, and lined up by the potential at its inner atoms. They are the bulk material's, and lack a thin layer's confinement, though a monolayer's are those of the lone sheet. A crystal's have r²SCAN's shift from spin–orbit coupling, which nothing else has, and a glass's lie in the tails of its bands. Against 10 measured levels of dangling bonds at Si and SiC under SiO₂, HSE06 was 0.58 eV off on average (28% of the gap). That failed our check, as it did no better between like cases than predicting no change. On Si its +1/0 levels were on average 0.31 eV too low (28%), and its 0/−1 levels 0.13 eV too high (12%). On SiC those of a C adatom over a second-layer C, which may not be the measured centre, were 2.01 eV too high (62%). Against 46 measured levels of main-group defects in bulk crystals, placed in the middle of such stacks' channels, HSE06 gave a value for 43, and was 0.13 eV off on average (7% of the gap). That missed our marks, but beat predicting no change between like cases. Against 24 measured levels of transition metals placed likewise, HSE06 was 0.18 eV off on average (13% of the gap). That passed our check. Against 9 measured levels in insulators, which are less surely assigned, HSE06 gave a value for 7, and was 0.54 eV off on average (8% of the insulator's calculated gap), mostly too low. That missed our marks, but beat predicting no change between like cases. Against 36 measured valence offsets at insulators, HSE06 was 0.73 eV off on average (36% of their size), mostly too low. That missed our marks, but beat predicting no change between like cases. HSE06's isotropic hyperfine couplings were a median of 22% from 9 measured ones. That missed our marks, but beat predicting no change between like cases. On SiO₂ on squeezed Si(001): The disorder of so small a cell leaves a built-in field of about 0.5 V/nm in the film, in HSE06, which shifts its levels with depth."}, {"for": ["0%: a dangling bond on Si, backed by two Si and one O, 0.8 Å into the Si from interface 2, Si(001) under SiO₂ (at H111), from the valence edge of Si"], "about": "Plane-wave PAW DFT, with waves that fade out about a cutoff of 510 eV and end at 561, the one k-point (¼, ¼, ¼) and 0.01 eV of Gaussian smearing. The meta-GGA r²SCAN and the screened hybrid HSE06 each relaxed all the atoms, at a fixed lattice. Each cell is a periodic stack of 200 to 350 atoms or so, and a charge's images are corrected for in a model of layered dielectrics. Each charge has the lowest form that a search found near that site with the charge kept at the defect. Where a level lies outside the stack's gap, one of its charges is only metastable, and may lie several eV over a form that gives its carrier to the bands. A layer's band edges are calculated apart, in the same functional on a k-mesh, and lined up by the potential at its inner atoms. They are the bulk material's, and lack a thin layer's confinement, though a monolayer's are those of the lone sheet. A crystal's have r²SCAN's shift from spin–orbit coupling, which nothing else has, and a glass's lie in the tails of its bands. Against 10 measured levels of dangling bonds at Si and SiC under SiO₂, HSE06 was 0.58 eV off on average (28% of the gap). That failed our check, as it did no better between like cases than predicting no change. On Si its +1/0 levels were on average 0.31 eV too low (28%), and its 0/−1 levels 0.13 eV too high (12%). On SiC those of a C adatom over a second-layer C, which may not be the measured centre, were 2.01 eV too high (62%). Against 46 measured levels of main-group defects in bulk crystals, placed in the middle of such stacks' channels, HSE06 gave a value for 43, and was 0.13 eV off on average (7% of the gap). That missed our marks, but beat predicting no change between like cases. Against 24 measured levels of transition metals placed likewise, HSE06 was 0.18 eV off on average (13% of the gap). That passed our check. Against 9 measured levels in insulators, which are less surely assigned, HSE06 gave a value for 7, and was 0.54 eV off on average (8% of the insulator's calculated gap), mostly too low. That missed our marks, but beat predicting no change between like cases. Against 36 measured valence offsets at insulators, HSE06 was 0.73 eV off on average (36% of their size), mostly too low. That missed our marks, but beat predicting no change between like cases. HSE06's isotropic hyperfine couplings were a median of 22% from 9 measured ones. That missed our marks, but beat predicting no change between like cases. On SiO₂ on Si(001) (model 3): The disorder of so small a cell leaves a built-in field of about 0.5 V/nm in the film, in HSE06, which shifts its levels with depth."}, {"for": ["+1.5%: a dangling bond on Si, backed by two Si and one O, 0.8 Å into the Si from interface 2, stretched Si(001) under SiO₂ (at H111), from the valence edge of Si"], "about": "Plane-wave PAW DFT, with waves that fade out about a cutoff of 510 eV and end at 561, the one k-point (¼, ¼, ¼) and 0.01 eV of Gaussian smearing. The meta-GGA r²SCAN and the screened hybrid HSE06 each relaxed all the atoms, at a fixed lattice. Each cell is a periodic stack of 200 to 350 atoms or so, and a charge's images are corrected for in a model of layered dielectrics. Each charge has the lowest form that a search found near that site with the charge kept at the defect. Where a level lies outside the stack's gap, one of its charges is only metastable, and may lie several eV over a form that gives its carrier to the bands. A layer's band edges are calculated apart, in the same functional on a k-mesh, and lined up by the potential at its inner atoms. They are the bulk material's, and lack a thin layer's confinement, though a monolayer's are those of the lone sheet. A crystal's have r²SCAN's shift from spin–orbit coupling, which nothing else has, and a glass's lie in the tails of its bands. Against 10 measured levels of dangling bonds at Si and SiC under SiO₂, HSE06 was 0.58 eV off on average (28% of the gap). That failed our check, as it did no better between like cases than predicting no change. On Si its +1/0 levels were on average 0.31 eV too low (28%), and its 0/−1 levels 0.13 eV too high (12%). On SiC those of a C adatom over a second-layer C, which may not be the measured centre, were 2.01 eV too high (62%). Against 46 measured levels of main-group defects in bulk crystals, placed in the middle of such stacks' channels, HSE06 gave a value for 43, and was 0.13 eV off on average (7% of the gap). That missed our marks, but beat predicting no change between like cases. Against 24 measured levels of transition metals placed likewise, HSE06 was 0.18 eV off on average (13% of the gap). That passed our check. Against 9 measured levels in insulators, which are less surely assigned, HSE06 gave a value for 7, and was 0.54 eV off on average (8% of the insulator's calculated gap), mostly too low. That missed our marks, but beat predicting no change between like cases. Against 36 measured valence offsets at insulators, HSE06 was 0.73 eV off on average (36% of their size), mostly too low. That missed our marks, but beat predicting no change between like cases. HSE06's isotropic hyperfine couplings were a median of 22% from 9 measured ones. That missed our marks, but beat predicting no change between like cases. On SiO₂ on stretched Si(001): The disorder of so small a cell leaves a built-in field of about 0.5 V/nm in the film, in HSE06, which shifts its levels with depth."}], "members": [{"member": "-1.5%: a dangling bond on Si, backed by two Si and one O, 0.8 Å into the Si from interface 2, squeezed Si(001) under SiO₂ (at H111), from the valence edge of Si", "HSE06": 1.16, "HISS": 1.58, "TASK": 1.08, "r²SCAN": 0.96}, {"member": "0%: a dangling bond on Si, backed by two Si and one O, 0.8 Å into the Si from interface 2, Si(001) under SiO₂ (at H111), from the valence edge of Si", "HSE06": 1.3, "HISS": 1.72, "TASK": 1.26, "r²SCAN": 1.11}, {"member": "+1.5%: a dangling bond on Si, backed by two Si and one O, 0.8 Å into the Si from interface 2, stretched Si(001) under SiO₂ (at H111), from the valence edge of Si", "HSE06": 1.23, "HISS": 1.64, "TASK": 1.2, "r²SCAN": 1.04}], "agreement": {"margin": 0.05, "HISS against HSE06": {"on_each_member's_sign": {"agree": 3, "disagree": 0}, "on_each_pair's_order": {"agree": 3, "disagree": 0}, "mean_difference": 0.417, "mean_absolute_difference_as_percent_of_the_mean_size": 33.9, "mean_absolute_difference_in_changes_between_members_as_percent_of_their_mean_size": 7.1}, "TASK against HSE06": {"on_each_member's_sign": {"agree": 3, "disagree": 0}, "on_each_pair's_order": {"agree": 3, "disagree": 0}, "mean_difference": -0.05, "mean_absolute_difference_as_percent_of_the_mean_size": 4.1, "mean_absolute_difference_in_changes_between_members_as_percent_of_their_mean_size": 35.7}, "r²SCAN against HSE06": {"on_each_member's_sign": {"agree": 3, "disagree": 0}, "on_each_pair's_order": {"agree": 3, "disagree": 0}, "mean_difference": -0.193, "mean_absolute_difference_as_percent_of_the_mean_size": 15.7, "mean_absolute_difference_in_changes_between_members_as_percent_of_their_mean_size": 7.1}}}, {"quantity": "the formation energy of charge +1, in eV, from the site with its H, with atoms exchanged with their elements and the Fermi level at the valence edge that each member names", "methods_and_checks": [{"for": ["-1.5%: a dangling bond on Si, backed by two Si and one O, 0.8 Å into the Si from interface 2, squeezed Si(001) under SiO₂ (at H111), from the valence edge of Si"], "about": "Plane-wave PAW DFT, with waves that fade out about a cutoff of 510 eV and end at 561, the one k-point (¼, ¼, ¼) and 0.01 eV of Gaussian smearing. The meta-GGA r²SCAN and the screened hybrid HSE06 each relaxed all the atoms, at a fixed lattice. Each cell is a periodic stack of 200 to 350 atoms or so, and a charge's images are corrected for in a model of layered dielectrics. Each charge has the lowest form that a search found near that site with the charge kept at the defect. Where a level lies outside the stack's gap, one of its charges is only metastable, and may lie several eV over a form that gives its carrier to the bands. A layer's band edges are calculated apart, in the same functional on a k-mesh, and lined up by the potential at its inner atoms. They are the bulk material's, and lack a thin layer's confinement, though a monolayer's are those of the lone sheet. A crystal's have r²SCAN's shift from spin–orbit coupling, which nothing else has, and a glass's lie in the tails of its bands. Against 10 measured levels of dangling bonds at Si and SiC under SiO₂, HSE06 was 0.58 eV off on average (28% of the gap). That failed our check, as it did no better between like cases than predicting no change. On Si its +1/0 levels were on average 0.31 eV too low (28%), and its 0/−1 levels 0.13 eV too high (12%). On SiC those of a C adatom over a second-layer C, which may not be the measured centre, were 2.01 eV too high (62%). Against 46 measured levels of main-group defects in bulk crystals, placed in the middle of such stacks' channels, HSE06 gave a value for 43, and was 0.13 eV off on average (7% of the gap). That missed our marks, but beat predicting no change between like cases. Against 24 measured levels of transition metals placed likewise, HSE06 was 0.18 eV off on average (13% of the gap). That passed our check. Against 9 measured levels in insulators, which are less surely assigned, HSE06 gave a value for 7, and was 0.54 eV off on average (8% of the insulator's calculated gap), mostly too low. That missed our marks, but beat predicting no change between like cases. Against 36 measured valence offsets at insulators, HSE06 was 0.73 eV off on average (36% of their size), mostly too low. That missed our marks, but beat predicting no change between like cases. HSE06's isotropic hyperfine couplings were a median of 22% from 9 measured ones. That missed our marks, but beat predicting no change between like cases. On SiO₂ on squeezed Si(001): The disorder of so small a cell leaves a built-in field of about 0.5 V/nm in the film, in HSE06, which shifts its levels with depth."}, {"for": ["0%: a dangling bond on Si, backed by two Si and one O, 0.8 Å into the Si from interface 2, Si(001) under SiO₂ (at H111), from the valence edge of Si"], "about": "Plane-wave PAW DFT, with waves that fade out about a cutoff of 510 eV and end at 561, the one k-point (¼, ¼, ¼) and 0.01 eV of Gaussian smearing. The meta-GGA r²SCAN and the screened hybrid HSE06 each relaxed all the atoms, at a fixed lattice. Each cell is a periodic stack of 200 to 350 atoms or so, and a charge's images are corrected for in a model of layered dielectrics. Each charge has the lowest form that a search found near that site with the charge kept at the defect. Where a level lies outside the stack's gap, one of its charges is only metastable, and may lie several eV over a form that gives its carrier to the bands. A layer's band edges are calculated apart, in the same functional on a k-mesh, and lined up by the potential at its inner atoms. They are the bulk material's, and lack a thin layer's confinement, though a monolayer's are those of the lone sheet. A crystal's have r²SCAN's shift from spin–orbit coupling, which nothing else has, and a glass's lie in the tails of its bands. Against 10 measured levels of dangling bonds at Si and SiC under SiO₂, HSE06 was 0.58 eV off on average (28% of the gap). That failed our check, as it did no better between like cases than predicting no change. On Si its +1/0 levels were on average 0.31 eV too low (28%), and its 0/−1 levels 0.13 eV too high (12%). On SiC those of a C adatom over a second-layer C, which may not be the measured centre, were 2.01 eV too high (62%). Against 46 measured levels of main-group defects in bulk crystals, placed in the middle of such stacks' channels, HSE06 gave a value for 43, and was 0.13 eV off on average (7% of the gap). That missed our marks, but beat predicting no change between like cases. Against 24 measured levels of transition metals placed likewise, HSE06 was 0.18 eV off on average (13% of the gap). That passed our check. Against 9 measured levels in insulators, which are less surely assigned, HSE06 gave a value for 7, and was 0.54 eV off on average (8% of the insulator's calculated gap), mostly too low. That missed our marks, but beat predicting no change between like cases. Against 36 measured valence offsets at insulators, HSE06 was 0.73 eV off on average (36% of their size), mostly too low. That missed our marks, but beat predicting no change between like cases. HSE06's isotropic hyperfine couplings were a median of 22% from 9 measured ones. That missed our marks, but beat predicting no change between like cases. On SiO₂ on Si(001) (model 3): The disorder of so small a cell leaves a built-in field of about 0.5 V/nm in the film, in HSE06, which shifts its levels with depth."}, {"for": ["+1.5%: a dangling bond on Si, backed by two Si and one O, 0.8 Å into the Si from interface 2, stretched Si(001) under SiO₂ (at H111), from the valence edge of Si"], "about": "Plane-wave PAW DFT, with waves that fade out about a cutoff of 510 eV and end at 561, the one k-point (¼, ¼, ¼) and 0.01 eV of Gaussian smearing. The meta-GGA r²SCAN and the screened hybrid HSE06 each relaxed all the atoms, at a fixed lattice. Each cell is a periodic stack of 200 to 350 atoms or so, and a charge's images are corrected for in a model of layered dielectrics. Each charge has the lowest form that a search found near that site with the charge kept at the defect. Where a level lies outside the stack's gap, one of its charges is only metastable, and may lie several eV over a form that gives its carrier to the bands. A layer's band edges are calculated apart, in the same functional on a k-mesh, and lined up by the potential at its inner atoms. They are the bulk material's, and lack a thin layer's confinement, though a monolayer's are those of the lone sheet. A crystal's have r²SCAN's shift from spin–orbit coupling, which nothing else has, and a glass's lie in the tails of its bands. Against 10 measured levels of dangling bonds at Si and SiC under SiO₂, HSE06 was 0.58 eV off on average (28% of the gap). That failed our check, as it did no better between like cases than predicting no change. On Si its +1/0 levels were on average 0.31 eV too low (28%), and its 0/−1 levels 0.13 eV too high (12%). On SiC those of a C adatom over a second-layer C, which may not be the measured centre, were 2.01 eV too high (62%). Against 46 measured levels of main-group defects in bulk crystals, placed in the middle of such stacks' channels, HSE06 gave a value for 43, and was 0.13 eV off on average (7% of the gap). That missed our marks, but beat predicting no change between like cases. Against 24 measured levels of transition metals placed likewise, HSE06 was 0.18 eV off on average (13% of the gap). That passed our check. Against 9 measured levels in insulators, which are less surely assigned, HSE06 gave a value for 7, and was 0.54 eV off on average (8% of the insulator's calculated gap), mostly too low. That missed our marks, but beat predicting no change between like cases. Against 36 measured valence offsets at insulators, HSE06 was 0.73 eV off on average (36% of their size), mostly too low. That missed our marks, but beat predicting no change between like cases. HSE06's isotropic hyperfine couplings were a median of 22% from 9 measured ones. That missed our marks, but beat predicting no change between like cases. On SiO₂ on stretched Si(001): The disorder of so small a cell leaves a built-in field of about 0.5 V/nm in the film, in HSE06, which shifts its levels with depth."}], "members": [{"member": "-1.5%: a dangling bond on Si, backed by two Si and one O, 0.8 Å into the Si from interface 2, squeezed Si(001) under SiO₂ (at H111), from the valence edge of Si", "HSE06": 0.56, "HISS": 0.5, "r²SCAN": 0.8}, {"member": "0%: a dangling bond on Si, backed by two Si and one O, 0.8 Å into the Si from interface 2, Si(001) under SiO₂ (at H111), from the valence edge of Si", "HSE06": 0.52, "HISS": 0.45, "r²SCAN": 0.75}, {"member": "+1.5%: a dangling bond on Si, backed by two Si and one O, 0.8 Å into the Si from interface 2, stretched Si(001) under SiO₂ (at H111), from the valence edge of Si", "HSE06": 0.65, "HISS": 0.6, "r²SCAN": 0.89}], "agreement": {"margin": 0.05, "all methods": {"on_each_member's_sign": {"agree": 3, "disagree": 0}, "on_each_pair's_order": {"agree": 2, "disagree": 0, "too_close_to_tell": 1}}, "HISS against HSE06": {"on_each_member's_sign": {"agree": 3, "disagree": 0}, "on_each_pair's_order": {"agree": 2, "disagree": 0, "too_close_to_tell": 1}, "mean_difference": -0.06, "mean_absolute_difference_as_percent_of_the_mean_size": 10.4, "mean_absolute_difference_in_changes_between_members_as_percent_of_their_mean_size": 15.4}, "r²SCAN against HSE06": {"on_each_member's_sign": {"agree": 3, "disagree": 0}, "on_each_pair's_order": {"agree": 2, "disagree": 0, "too_close_to_tell": 1}, "mean_difference": 0.237, "mean_absolute_difference_as_percent_of_the_mean_size": 41.0, "mean_absolute_difference_in_changes_between_members_as_percent_of_their_mean_size": 7.7}}}, {"quantity": "the formation energy of charge 0, in eV, from the site with its H, with atoms exchanged with their elements", "methods_and_checks": [{"for": ["-1.5%: a dangling bond on Si, backed by two Si and one O, 0.8 Å into the Si from interface 2, squeezed Si(001) under SiO₂ (at H111), from the valence edge of Si"], "about": "Plane-wave PAW DFT, with waves that fade out about a cutoff of 510 eV and end at 561, the one k-point (¼, ¼, ¼) and 0.01 eV of Gaussian smearing. The meta-GGA r²SCAN and the screened hybrid HSE06 each relaxed all the atoms, at a fixed lattice. Each cell is a periodic stack of 200 to 350 atoms or so, and a charge's images are corrected for in a model of layered dielectrics. Each charge has the lowest form that a search found near that site with the charge kept at the defect. Where a level lies outside the stack's gap, one of its charges is only metastable, and may lie several eV over a form that gives its carrier to the bands. A layer's band edges are calculated apart, in the same functional on a k-mesh, and lined up by the potential at its inner atoms. They are the bulk material's, and lack a thin layer's confinement, though a monolayer's are those of the lone sheet. A crystal's have r²SCAN's shift from spin–orbit coupling, which nothing else has, and a glass's lie in the tails of its bands. Against 10 measured levels of dangling bonds at Si and SiC under SiO₂, HSE06 was 0.58 eV off on average (28% of the gap). That failed our check, as it did no better between like cases than predicting no change. On Si its +1/0 levels were on average 0.31 eV too low (28%), and its 0/−1 levels 0.13 eV too high (12%). On SiC those of a C adatom over a second-layer C, which may not be the measured centre, were 2.01 eV too high (62%). Against 46 measured levels of main-group defects in bulk crystals, placed in the middle of such stacks' channels, HSE06 gave a value for 43, and was 0.13 eV off on average (7% of the gap). That missed our marks, but beat predicting no change between like cases. Against 24 measured levels of transition metals placed likewise, HSE06 was 0.18 eV off on average (13% of the gap). That passed our check. Against 9 measured levels in insulators, which are less surely assigned, HSE06 gave a value for 7, and was 0.54 eV off on average (8% of the insulator's calculated gap), mostly too low. That missed our marks, but beat predicting no change between like cases. Against 36 measured valence offsets at insulators, HSE06 was 0.73 eV off on average (36% of their size), mostly too low. That missed our marks, but beat predicting no change between like cases. HSE06's isotropic hyperfine couplings were a median of 22% from 9 measured ones. That missed our marks, but beat predicting no change between like cases. On SiO₂ on squeezed Si(001): The disorder of so small a cell leaves a built-in field of about 0.5 V/nm in the film, in HSE06, which shifts its levels with depth."}, {"for": ["0%: a dangling bond on Si, backed by two Si and one O, 0.8 Å into the Si from interface 2, Si(001) under SiO₂ (at H111), from the valence edge of Si"], "about": "Plane-wave PAW DFT, with waves that fade out about a cutoff of 510 eV and end at 561, the one k-point (¼, ¼, ¼) and 0.01 eV of Gaussian smearing. The meta-GGA r²SCAN and the screened hybrid HSE06 each relaxed all the atoms, at a fixed lattice. Each cell is a periodic stack of 200 to 350 atoms or so, and a charge's images are corrected for in a model of layered dielectrics. Each charge has the lowest form that a search found near that site with the charge kept at the defect. Where a level lies outside the stack's gap, one of its charges is only metastable, and may lie several eV over a form that gives its carrier to the bands. A layer's band edges are calculated apart, in the same functional on a k-mesh, and lined up by the potential at its inner atoms. They are the bulk material's, and lack a thin layer's confinement, though a monolayer's are those of the lone sheet. A crystal's have r²SCAN's shift from spin–orbit coupling, which nothing else has, and a glass's lie in the tails of its bands. Against 10 measured levels of dangling bonds at Si and SiC under SiO₂, HSE06 was 0.58 eV off on average (28% of the gap). That failed our check, as it did no better between like cases than predicting no change. On Si its +1/0 levels were on average 0.31 eV too low (28%), and its 0/−1 levels 0.13 eV too high (12%). On SiC those of a C adatom over a second-layer C, which may not be the measured centre, were 2.01 eV too high (62%). Against 46 measured levels of main-group defects in bulk crystals, placed in the middle of such stacks' channels, HSE06 gave a value for 43, and was 0.13 eV off on average (7% of the gap). That missed our marks, but beat predicting no change between like cases. Against 24 measured levels of transition metals placed likewise, HSE06 was 0.18 eV off on average (13% of the gap). That passed our check. Against 9 measured levels in insulators, which are less surely assigned, HSE06 gave a value for 7, and was 0.54 eV off on average (8% of the insulator's calculated gap), mostly too low. That missed our marks, but beat predicting no change between like cases. Against 36 measured valence offsets at insulators, HSE06 was 0.73 eV off on average (36% of their size), mostly too low. That missed our marks, but beat predicting no change between like cases. HSE06's isotropic hyperfine couplings were a median of 22% from 9 measured ones. That missed our marks, but beat predicting no change between like cases. On SiO₂ on Si(001) (model 3): The disorder of so small a cell leaves a built-in field of about 0.5 V/nm in the film, in HSE06, which shifts its levels with depth."}, {"for": ["+1.5%: a dangling bond on Si, backed by two Si and one O, 0.8 Å into the Si from interface 2, stretched Si(001) under SiO₂ (at H111), from the valence edge of Si"], "about": "Plane-wave PAW DFT, with waves that fade out about a cutoff of 510 eV and end at 561, the one k-point (¼, ¼, ¼) and 0.01 eV of Gaussian smearing. The meta-GGA r²SCAN and the screened hybrid HSE06 each relaxed all the atoms, at a fixed lattice. Each cell is a periodic stack of 200 to 350 atoms or so, and a charge's images are corrected for in a model of layered dielectrics. Each charge has the lowest form that a search found near that site with the charge kept at the defect. Where a level lies outside the stack's gap, one of its charges is only metastable, and may lie several eV over a form that gives its carrier to the bands. A layer's band edges are calculated apart, in the same functional on a k-mesh, and lined up by the potential at its inner atoms. They are the bulk material's, and lack a thin layer's confinement, though a monolayer's are those of the lone sheet. A crystal's have r²SCAN's shift from spin–orbit coupling, which nothing else has, and a glass's lie in the tails of its bands. Against 10 measured levels of dangling bonds at Si and SiC under SiO₂, HSE06 was 0.58 eV off on average (28% of the gap). That failed our check, as it did no better between like cases than predicting no change. On Si its +1/0 levels were on average 0.31 eV too low (28%), and its 0/−1 levels 0.13 eV too high (12%). On SiC those of a C adatom over a second-layer C, which may not be the measured centre, were 2.01 eV too high (62%). Against 46 measured levels of main-group defects in bulk crystals, placed in the middle of such stacks' channels, HSE06 gave a value for 43, and was 0.13 eV off on average (7% of the gap). That missed our marks, but beat predicting no change between like cases. Against 24 measured levels of transition metals placed likewise, HSE06 was 0.18 eV off on average (13% of the gap). That passed our check. Against 9 measured levels in insulators, which are less surely assigned, HSE06 gave a value for 7, and was 0.54 eV off on average (8% of the insulator's calculated gap), mostly too low. That missed our marks, but beat predicting no change between like cases. Against 36 measured valence offsets at insulators, HSE06 was 0.73 eV off on average (36% of their size), mostly too low. That missed our marks, but beat predicting no change between like cases. HSE06's isotropic hyperfine couplings were a median of 22% from 9 measured ones. That missed our marks, but beat predicting no change between like cases. On SiO₂ on stretched Si(001): The disorder of so small a cell leaves a built-in field of about 0.5 V/nm in the film, in HSE06, which shifts its levels with depth."}], "members": [{"member": "-1.5%: a dangling bond on Si, backed by two Si and one O, 0.8 Å into the Si from interface 2, squeezed Si(001) under SiO₂ (at H111), from the valence edge of Si", "HSE06": 1.03, "HISS": 1.1, "r²SCAN": 1.0}, {"member": "0%: a dangling bond on Si, backed by two Si and one O, 0.8 Å into the Si from interface 2, Si(001) under SiO₂ (at H111), from the valence edge of Si", "HSE06": 1.07, "HISS": 1.14, "r²SCAN": 1.03}, {"member": "+1.5%: a dangling bond on Si, backed by two Si and one O, 0.8 Å into the Si from interface 2, stretched Si(001) under SiO₂ (at H111), from the valence edge of Si", "HSE06": 1.1, "HISS": 1.17, "r²SCAN": 1.06}], "agreement": {"margin": 0.05, "all methods": {"on_each_member's_sign": {"agree": 3, "disagree": 0}, "on_each_pair's_order": {"agree": 1, "disagree": 0, "too_close_to_tell": 2}}, "HISS against HSE06": {"on_each_member's_sign": {"agree": 3, "disagree": 0}, "on_each_pair's_order": {"agree": 1, "disagree": 0, "too_close_to_tell": 2}, "mean_difference": 0.07, "mean_absolute_difference_as_percent_of_the_mean_size": 6.6, "mean_absolute_difference_in_changes_between_members_as_percent_of_their_mean_size": null}, "r²SCAN against HSE06": {"on_each_member's_sign": {"agree": 3, "disagree": 0}, "on_each_pair's_order": {"agree": 1, "disagree": 0, "too_close_to_tell": 2}, "mean_difference": -0.0367, "mean_absolute_difference_as_percent_of_the_mean_size": 3.4, "mean_absolute_difference_in_changes_between_members_as_percent_of_their_mean_size": null}}}, {"quantity": "the formation energy of charge −1, in eV, from the site with its H, with atoms exchanged with their elements and the Fermi level at the valence edge that each member names", "methods_and_checks": [{"for": ["-1.5%: a dangling bond on Si, backed by two Si and one O, 0.8 Å into the Si from interface 2, squeezed Si(001) under SiO₂ (at H111), from the valence edge of Si"], "about": "Plane-wave PAW DFT, with waves that fade out about a cutoff of 510 eV and end at 561, the one k-point (¼, ¼, ¼) and 0.01 eV of Gaussian smearing. The meta-GGA r²SCAN and the screened hybrid HSE06 each relaxed all the atoms, at a fixed lattice. Each cell is a periodic stack of 200 to 350 atoms or so, and a charge's images are corrected for in a model of layered dielectrics. Each charge has the lowest form that a search found near that site with the charge kept at the defect. Where a level lies outside the stack's gap, one of its charges is only metastable, and may lie several eV over a form that gives its carrier to the bands. A layer's band edges are calculated apart, in the same functional on a k-mesh, and lined up by the potential at its inner atoms. They are the bulk material's, and lack a thin layer's confinement, though a monolayer's are those of the lone sheet. A crystal's have r²SCAN's shift from spin–orbit coupling, which nothing else has, and a glass's lie in the tails of its bands. Against 10 measured levels of dangling bonds at Si and SiC under SiO₂, HSE06 was 0.58 eV off on average (28% of the gap). That failed our check, as it did no better between like cases than predicting no change. On Si its +1/0 levels were on average 0.31 eV too low (28%), and its 0/−1 levels 0.13 eV too high (12%). On SiC those of a C adatom over a second-layer C, which may not be the measured centre, were 2.01 eV too high (62%). Against 46 measured levels of main-group defects in bulk crystals, placed in the middle of such stacks' channels, HSE06 gave a value for 43, and was 0.13 eV off on average (7% of the gap). That missed our marks, but beat predicting no change between like cases. Against 24 measured levels of transition metals placed likewise, HSE06 was 0.18 eV off on average (13% of the gap). That passed our check. Against 9 measured levels in insulators, which are less surely assigned, HSE06 gave a value for 7, and was 0.54 eV off on average (8% of the insulator's calculated gap), mostly too low. That missed our marks, but beat predicting no change between like cases. Against 36 measured valence offsets at insulators, HSE06 was 0.73 eV off on average (36% of their size), mostly too low. That missed our marks, but beat predicting no change between like cases. HSE06's isotropic hyperfine couplings were a median of 22% from 9 measured ones. That missed our marks, but beat predicting no change between like cases. On SiO₂ on squeezed Si(001): The disorder of so small a cell leaves a built-in field of about 0.5 V/nm in the film, in HSE06, which shifts its levels with depth."}, {"for": ["0%: a dangling bond on Si, backed by two Si and one O, 0.8 Å into the Si from interface 2, Si(001) under SiO₂ (at H111), from the valence edge of Si"], "about": "Plane-wave PAW DFT, with waves that fade out about a cutoff of 510 eV and end at 561, the one k-point (¼, ¼, ¼) and 0.01 eV of Gaussian smearing. The meta-GGA r²SCAN and the screened hybrid HSE06 each relaxed all the atoms, at a fixed lattice. Each cell is a periodic stack of 200 to 350 atoms or so, and a charge's images are corrected for in a model of layered dielectrics. Each charge has the lowest form that a search found near that site with the charge kept at the defect. Where a level lies outside the stack's gap, one of its charges is only metastable, and may lie several eV over a form that gives its carrier to the bands. A layer's band edges are calculated apart, in the same functional on a k-mesh, and lined up by the potential at its inner atoms. They are the bulk material's, and lack a thin layer's confinement, though a monolayer's are those of the lone sheet. A crystal's have r²SCAN's shift from spin–orbit coupling, which nothing else has, and a glass's lie in the tails of its bands. Against 10 measured levels of dangling bonds at Si and SiC under SiO₂, HSE06 was 0.58 eV off on average (28% of the gap). That failed our check, as it did no better between like cases than predicting no change. On Si its +1/0 levels were on average 0.31 eV too low (28%), and its 0/−1 levels 0.13 eV too high (12%). On SiC those of a C adatom over a second-layer C, which may not be the measured centre, were 2.01 eV too high (62%). Against 46 measured levels of main-group defects in bulk crystals, placed in the middle of such stacks' channels, HSE06 gave a value for 43, and was 0.13 eV off on average (7% of the gap). That missed our marks, but beat predicting no change between like cases. Against 24 measured levels of transition metals placed likewise, HSE06 was 0.18 eV off on average (13% of the gap). That passed our check. Against 9 measured levels in insulators, which are less surely assigned, HSE06 gave a value for 7, and was 0.54 eV off on average (8% of the insulator's calculated gap), mostly too low. That missed our marks, but beat predicting no change between like cases. Against 36 measured valence offsets at insulators, HSE06 was 0.73 eV off on average (36% of their size), mostly too low. That missed our marks, but beat predicting no change between like cases. HSE06's isotropic hyperfine couplings were a median of 22% from 9 measured ones. That missed our marks, but beat predicting no change between like cases. On SiO₂ on Si(001) (model 3): The disorder of so small a cell leaves a built-in field of about 0.5 V/nm in the film, in HSE06, which shifts its levels with depth."}, {"for": ["+1.5%: a dangling bond on Si, backed by two Si and one O, 0.8 Å into the Si from interface 2, stretched Si(001) under SiO₂ (at H111), from the valence edge of Si"], "about": "Plane-wave PAW DFT, with waves that fade out about a cutoff of 510 eV and end at 561, the one k-point (¼, ¼, ¼) and 0.01 eV of Gaussian smearing. The meta-GGA r²SCAN and the screened hybrid HSE06 each relaxed all the atoms, at a fixed lattice. Each cell is a periodic stack of 200 to 350 atoms or so, and a charge's images are corrected for in a model of layered dielectrics. Each charge has the lowest form that a search found near that site with the charge kept at the defect. Where a level lies outside the stack's gap, one of its charges is only metastable, and may lie several eV over a form that gives its carrier to the bands. A layer's band edges are calculated apart, in the same functional on a k-mesh, and lined up by the potential at its inner atoms. They are the bulk material's, and lack a thin layer's confinement, though a monolayer's are those of the lone sheet. A crystal's have r²SCAN's shift from spin–orbit coupling, which nothing else has, and a glass's lie in the tails of its bands. Against 10 measured levels of dangling bonds at Si and SiC under SiO₂, HSE06 was 0.58 eV off on average (28% of the gap). That failed our check, as it did no better between like cases than predicting no change. On Si its +1/0 levels were on average 0.31 eV too low (28%), and its 0/−1 levels 0.13 eV too high (12%). On SiC those of a C adatom over a second-layer C, which may not be the measured centre, were 2.01 eV too high (62%). Against 46 measured levels of main-group defects in bulk crystals, placed in the middle of such stacks' channels, HSE06 gave a value for 43, and was 0.13 eV off on average (7% of the gap). That missed our marks, but beat predicting no change between like cases. Against 24 measured levels of transition metals placed likewise, HSE06 was 0.18 eV off on average (13% of the gap). That passed our check. Against 9 measured levels in insulators, which are less surely assigned, HSE06 gave a value for 7, and was 0.54 eV off on average (8% of the insulator's calculated gap), mostly too low. That missed our marks, but beat predicting no change between like cases. Against 36 measured valence offsets at insulators, HSE06 was 0.73 eV off on average (36% of their size), mostly too low. That missed our marks, but beat predicting no change between like cases. HSE06's isotropic hyperfine couplings were a median of 22% from 9 measured ones. That missed our marks, but beat predicting no change between like cases. On SiO₂ on stretched Si(001): The disorder of so small a cell leaves a built-in field of about 0.5 V/nm in the film, in HSE06, which shifts its levels with depth."}], "members": [{"member": "-1.5%: a dangling bond on Si, backed by two Si and one O, 0.8 Å into the Si from interface 2, squeezed Si(001) under SiO₂ (at H111), from the valence edge of Si", "HSE06": 2.18, "HISS": 2.68, "r²SCAN": 1.96}, {"member": "0%: a dangling bond on Si, backed by two Si and one O, 0.8 Å into the Si from interface 2, Si(001) under SiO₂ (at H111), from the valence edge of Si", "HSE06": 2.36, "HISS": 2.86, "r²SCAN": 2.15}, {"member": "+1.5%: a dangling bond on Si, backed by two Si and one O, 0.8 Å into the Si from interface 2, stretched Si(001) under SiO₂ (at H111), from the valence edge of Si", "HSE06": 2.32, "HISS": 2.81, "r²SCAN": 2.1}], "agreement": {"margin": 0.05, "all methods": {"on_each_member's_sign": {"agree": 3, "disagree": 0}, "on_each_pair's_order": {"agree": 2, "disagree": 0, "too_close_to_tell": 1}}, "HISS against HSE06": {"on_each_member's_sign": {"agree": 3, "disagree": 0}, "on_each_pair's_order": {"agree": 2, "disagree": 0, "too_close_to_tell": 1}, "mean_difference": 0.497, "mean_absolute_difference_as_percent_of_the_mean_size": 21.7, "mean_absolute_difference_in_changes_between_members_as_percent_of_their_mean_size": 5.6}, "r²SCAN against HSE06": {"on_each_member's_sign": {"agree": 3, "disagree": 0}, "on_each_pair's_order": {"agree": 2, "disagree": 0, "too_close_to_tell": 1}, "mean_difference": -0.217, "mean_absolute_difference_as_percent_of_the_mean_size": 9.5, "mean_absolute_difference_in_changes_between_members_as_percent_of_their_mean_size": 5.6}}}]}